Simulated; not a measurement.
{"material": "amorphous Pr₂Si₂O₇ on GaN", "family": "amorphous insulators on GaN and silicon carbide", "design": {"channel": "GaN", "host": "Si", "guest": "Pr", "share": 0.5, "nitrogen": 0}, "what": "one periodic stack of amorphous Pr₂Si₂O₇ and GaN(0001), with two interfaces", "formula": "Ga120Pr20H18N120O79Si20", "method": "Quenched from the melt with the learned potential PET-MAD, and partly relaxed in r²SCAN (our DFT code) with the channel's inner planes held. The barriers use this stack's line-up, HSE06 edges for the channel, and dielectric-dependent PBE0 edges for the vibrating glass. The channel is two mirrored halves, whose backs are capped with hydrogen and face each other across a gap.", "check_against_measurements": {"summary": "Barriers for holes were compared with 18 photoemission values from three groups, mostly of simple oxides on GaN. A change of insulator within one group's values was 0.63 eV off, against 1.03 eV for predicting no change, but among the metal oxides alone it was hardly better than predicting no change. Barriers for electrons failed the same check (1.6 eV off, no better than no change), and oxynitrides, the interface's own dipole and the other properties are unchecked.", "properties": {"barrier for holes": {"bar": "missed, with an error in a change of 0.63 eV, where 0.5 was allowed and predicting no change gives 1.03", "least_change_taken_as_resolved": "0.65 eV"}}, "failed": {"barrier for electrons": "an error in a change of 1.63 eV, against a bar of 0.50 and 1.60 for predicting no change"}}, "known_limit": "Against 12 measured cases on GaN and SiC, ten of this method's conduction edges were within about 0.8 eV, as often high as low. MgO's was about 3 eV too low, and that of an oxide of Al and Ti 1.5 eV too high. So a change in the barrier for electrons between insulators was no better than predicting none. Where our DFT code holds a lanthanide's 4f shell in the core, it uses pslibrary's PAW files with an added f projector. That projector was set by agreement with VASP, so a repeat in VASP isn't wholly independent.", "caveats": ["The learned potential treated Pr as La. DFT has Pr with its 4f shell in the core, so the edges leave out any 4f levels.", "By our own rule, a cell is partly crystallised if its cations' strongest Bragg peak is over half a perfect crystal's. Glassy ones have 0.15 to 0.4 of it, and some lie between.", "The hybrid's gaps of these glasses can miss those of real films by about 2 eV either way. Silica's is 9.9 eV against a measured 8.9 (Afanas'ev and Stesmans, 2000), and MgO's barriers on GaN are 2.3 eV for holes and 0.1 for electrons, against a measured 1.2 and 2.8 (Supardan and colleagues, 2019)."], "against_photoemission": "This very pair wasn't compared. In the check's SiO₂ on GaN, the barrier for holes is within 0.1 eV of the median of 2 series of measurements (whose values span 1.2 eV). This design may miss by another amount.", "quench_ps": 13.8, "partly_crystallised": false, "strongest_bragg_peak_of_the_cations": 0.178, "barriers_ev": {"electrons": 2.551, "holes": 1.058}, "r2scan_gap_at_one_k_point_ev": 2.038, "largest_force_left_ev_angstrom": 0.111, "structure_from_learned_potential": {"lattice_angstrom": [[9.567, 5.524, 0.0], [-9.567, 5.524, 0.0], [0.0, 0.0, 47.547]], "sites_fractional": [["Ga", 0.0003, 0.5064, 0.5923], ["Ga", 0.1689, 0.8407, 0.5883], ["Ga", 0.9984, 0.9978, 0.5903], ["Ga", 0.1639, 0.3318, 0.5883], ["Ga", 0.3303, 0.668, 0.5927], ["Ga", 0.3253, 0.1658, 0.5897], ["Ga", 0.4974, 0.4989, 0.5889], ["Ga", 0.6631, 0.8307, 0.5886], ["Ga", 0.4972, 0.9979, 0.5929], ["Ga", 0.662, 0.3329, 0.5904], ["Ga", 0.8329, 0.6662, 0.5881], ["Ga", 0.8315, 0.1679, 0.5832], ["N", 0.166, 0.6691, 0.5771], ["N", 0.3401, 0.0075, 0.5761], ["N", 0.161, 0.1648, 0.5752], ["N", 0.33, 0.5011, 0.5772], ["N", 0.497, 0.8326, 0.5776], ["N", 0.4949, 0.3314, 0.5765], ["N", 0.6656, 0.6664, 0.5751], ["N", 0.8308, 0.9994, 0.5768], ["N", 0.663, 0.1647, 0.577], ["N", 0.8318, 0.4981, 0.5769], ["N", 0.9962, 0.8334, 0.5757], ["N", 0.9982, 0.3374, 0.577], ["Ga", 0.167, 0.6669, 0.536], ["Ga", 0.335, 0.0016, 0.5355], ["Ga", 0.1665, 0.1662, 0.5349], ["Ga", 0.3336, 0.5013, 0.5357], ["Ga", 0.4986, 0.8332, 0.5361], ["Ga", 0.499, 0.3328, 0.5355], ["Ga", 0.6666, 0.6664, 0.5347], ["Ga", 0.8334, 0.9983, 0.5348], ["Ga", 0.6636, 0.1659, 0.5351], ["Ga", 0.8336, 0.4995, 0.5357], ["Ga", 0.9997, 0.8334, 0.535], ["Ga", 0.0013, 0.3359, 0.5349], ["N", 0.0, 0.5, 0.522], ["N", 0.1667, 0.8333, 0.522], ["N", 0.0, 0.0, 0.522], ["N", 0.1667, 0.3333, 0.522], ["N", 0.3333, 0.6667, 0.522], ["N", 0.3333, 0.1667, 0.522], ["N", 0.5, 0.5, 0.522], ["N", 0.6667, 0.8333, 0.522], ["N", 0.5, 0.0, 0.522], ["N", 0.6667, 0.3333, 0.522], ["N", 0.8333, 0.6667, 0.522], ["N", 0.8333, 0.1667, 0.522], ["Ga", 0.0, 0.5, 0.4809], ["Ga", 0.1667, 0.8333, 0.4809], ["Ga", 0.0, 0.0, 0.4809], ["Ga", 0.1667, 0.3333, 0.4809], ["Ga", 0.3333, 0.6667, 0.4809], ["Ga", 0.3333, 0.1667, 0.4809], ["Ga", 0.5, 0.5, 0.4809], ["Ga", 0.6667, 0.8333, 0.4809], ["Ga", 0.5, 0.0, 0.4809], ["Ga", 0.6667, 0.3333, 0.4809], ["Ga", 0.8333, 0.6667, 0.4809], ["Ga", 0.8333, 0.1667, 0.4809], ["N", 0.1667, 0.6667, 0.4674], ["N", 0.3333, 1.0, 0.4674], ["N", 0.1667, 0.1667, 0.4674], ["N", 0.3333, 0.5, 0.4674], ["N", 0.5, 0.8333, 0.4674], ["N", 0.5, 0.3333, 0.4674], ["N", 0.6667, 0.6667, 0.4674], ["N", 0.8333, 1.0, 0.4674], ["N", 0.6667, 0.1667, 0.4674], ["N", 0.8333, 0.5, 0.4674], ["N", 0.0, 0.8333, 0.4674], ["N", 1.0, 0.3333, 0.4674], ["Ga", 0.1667, 0.6667, 0.4262], ["Ga", 0.3333, 1.0, 0.4262], ["Ga", 0.1667, 0.1667, 0.4262], ["Ga", 0.3333, 0.5, 0.4262], ["Ga", 0.5, 0.8333, 0.4262], ["Ga", 0.5, 0.3333, 0.4262], ["Ga", 0.6667, 0.6667, 0.4262], ["Ga", 0.8333, 1.0, 0.4262], ["Ga", 0.6667, 0.1667, 0.4262], ["Ga", 0.8333, 0.5, 0.4262], ["Ga", 0.0, 0.8333, 0.4262], ["Ga", 1.0, 0.3333, 0.4262], ["N", 0.0, 0.5, 0.4128], ["N", 0.1667, 0.8333, 0.4128], ["N", 0.0, 0.0, 0.4128], ["N", 0.1667, 0.3333, 0.4128], ["N", 0.3333, 0.6667, 0.4128], ["N", 0.3333, 0.1667, 0.4128], ["N", 0.5, 0.5, 0.4128], ["N", 0.6667, 0.8333, 0.4128], ["N", 0.5, 0.0, 0.4128], ["N", 0.6667, 0.3333, 0.4128], ["N", 0.8333, 0.6667, 0.4128], ["N", 0.8333, 0.1667, 0.4128], ["Ga", 0.0, 0.5, 0.3716], ["Ga", 0.1667, 0.8333, 0.3716], ["Ga", 0.0, 0.0, 0.3716], ["Ga", 0.1667, 0.3333, 0.3716], ["Ga", 0.3333, 0.6667, 0.3716], ["Ga", 0.3333, 0.1667, 0.3716], ["Ga", 0.5, 0.5, 0.3716], ["Ga", 0.6667, 0.8333, 0.3716], ["Ga", 0.5, 0.0, 0.3716], ["Ga", 0.6667, 0.3333, 0.3716], ["Ga", 0.8333, 0.6667, 0.3716], ["Ga", 0.8333, 0.1667, 0.3716], ["N", 0.1667, 0.6667, 0.3582], ["N", 0.3333, 1.0, 0.3582], ["N", 0.1667, 0.1667, 0.3582], ["N", 0.3333, 0.5, 0.3582], ["N", 0.5, 0.8333, 0.3582], ["N", 0.5, 0.3333, 0.3582], ["N", 0.6667, 0.6667, 0.3582], ["N", 0.8333, 1.0, 0.3582], ["N", 0.6667, 0.1667, 0.3582], ["N", 0.8333, 0.5, 0.3582], ["N", 0.0, 0.8333, 0.3582], ["N", 1.0, 0.3333, 0.3582], ["H", 0.3333, 1.0, 0.3367], ["H", 0.1667, 0.1667, 0.3367], ["H", 0.3333, 0.5, 0.3367], ["H", 0.5, 0.8333, 0.3367], ["H", 0.6667, 0.6667, 0.3367], ["H", 0.6667, 0.1667, 0.3367], ["H", 0.8333, 0.5, 0.3367], ["H", 0.0, 0.8333, 0.3367], ["H", 1.0, 0.3333, 0.3367], ["Ga", 0.0035, 0.5015, 0.0008], ["Ga", 0.1634, 0.8395, 0.998], ["Ga", 0.9977, 0.9994, 0.0014], ["Ga", 0.1659, 0.33, 0.0018], ["Ga", 0.3312, 0.6654, 0.0025], ["Ga", 0.3358, 0.1682, 0.9996], ["Ga", 0.4972, 0.4979, 0.9997], ["Ga", 0.6643, 0.8349, 0.0012], ["Ga", 0.4978, 0.9986, 0.0007], ["Ga", 0.6649, 0.3335, 0.0015], ["Ga", 0.8294, 0.6728, 0.9992], ["Ga", 0.83, 0.1668, 0.0006], ["N", 0.1654, 0.6723, 0.0134], ["N", 0.3333, 0.0013, 0.013], ["N", 0.1669, 0.1638, 0.0132], ["N", 0.3327, 0.4981, 0.0145], ["N", 0.4986, 0.8319, 0.0141], ["N", 0.4987, 0.3334, 0.0146], ["N", 0.6606, 0.6669, 0.0135], ["N", 0.8304, 0.0005, 0.0139], ["N", 0.6641, 0.1666, 0.0141], ["N", 0.8348, 0.5048, 0.0116], ["N", 0.9972, 0.8333, 0.0139], ["N", 0.9971, 0.3308, 0.014], ["Ga", 0.1663, 0.6682, 0.0546], ["Ga", 0.3331, 0.0001, 0.0543], ["Ga", 0.1673, 0.1662, 0.0547], ["Ga", 0.334, 0.4997, 0.0551], ["Ga", 0.5001, 0.8332, 0.0552], ["Ga", 0.4994, 0.3332, 0.055], ["Ga", 0.6656, 0.6663, 0.0546], ["Ga", 0.833, 0.0002, 0.055], ["Ga", 0.6662, 0.1666, 0.0549], ["Ga", 0.8339, 0.5013, 0.0541], ["Ga", 0.0001, 0.8329, 0.0546], ["Ga", 0.9995, 0.3328, 0.055], ["N", 0.0, 0.5, 0.0681], ["N", 0.1667, 0.8333, 0.0681], ["N", 0.0, 0.0, 0.0681], ["N", 0.1667, 0.3333, 0.0681], ["N", 0.3333, 0.6667, 0.0681], ["N", 0.3333, 0.1667, 0.0681], ["N", 0.5, 0.5, 0.0681], ["N", 0.6667, 0.8333, 0.0681], ["N", 0.5, 0.0, 0.0681], ["N", 0.6667, 0.3333, 0.0681], ["N", 0.8333, 0.6667, 0.0681], ["N", 0.8333, 0.1667, 0.0681], ["Ga", 0.0, 0.5, 0.1092], ["Ga", 0.1667, 0.8333, 0.1092], ["Ga", 0.0, 0.0, 0.1092], ["Ga", 0.1667, 0.3333, 0.1092], ["Ga", 0.3333, 0.6667, 0.1092], ["Ga", 0.3333, 0.1667, 0.1092], ["Ga", 0.5, 0.5, 0.1092], ["Ga", 0.6667, 0.8333, 0.1092], ["Ga", 0.5, 0.0, 0.1092], ["Ga", 0.6667, 0.3333, 0.1092], ["Ga", 0.8333, 0.6667, 0.1092], ["Ga", 0.8333, 0.1667, 0.1092], ["N", 0.1667, 0.6667, 0.1227], ["N", 0.3333, 1.0, 0.1227], ["N", 0.1667, 0.1667, 0.1227], ["N", 0.3333, 0.5, 0.1227], ["N", 0.5, 0.8333, 0.1227], ["N", 0.5, 0.3333, 0.1227], ["N", 0.6667, 0.6667, 0.1227], ["N", 0.8333, 1.0, 0.1227], ["N", 0.6667, 0.1667, 0.1227], ["N", 0.8333, 0.5, 0.1227], ["N", 0.0, 0.8333, 0.1227], ["N", 1.0, 0.3333, 0.1227], ["Ga", 0.1667, 0.6667, 0.1639], ["Ga", 0.3333, 1.0, 0.1639], ["Ga", 0.1667, 0.1667, 0.1639], ["Ga", 0.3333, 0.5, 0.1639], ["Ga", 0.5, 0.8333, 0.1639], ["Ga", 0.5, 0.3333, 0.1639], ["Ga", 0.6667, 0.6667, 0.1639], ["Ga", 0.8333, 1.0, 0.1639], ["Ga", 0.6667, 0.1667, 0.1639], ["Ga", 0.8333, 0.5, 0.1639], ["Ga", 0.0, 0.8333, 0.1639], ["Ga", 1.0, 0.3333, 0.1639], ["N", 0.0, 0.5, 0.1773], ["N", 0.1667, 0.8333, 0.1773], ["N", 0.0, 0.0, 0.1773], ["N", 0.1667, 0.3333, 0.1773], ["N", 0.3333, 0.6667, 0.1773], ["N", 0.3333, 0.1667, 0.1773], ["N", 0.5, 0.5, 0.1773], ["N", 0.6667, 0.8333, 0.1773], ["N", 0.5, 0.0, 0.1773], ["N", 0.6667, 0.3333, 0.1773], ["N", 0.8333, 0.6667, 0.1773], ["N", 0.8333, 0.1667, 0.1773], ["Ga", 0.0, 0.5, 0.2185], ["Ga", 0.1667, 0.8333, 0.2185], ["Ga", 0.0, 0.0, 0.2185], ["Ga", 0.1667, 0.3333, 0.2185], ["Ga", 0.3333, 0.6667, 0.2185], ["Ga", 0.3333, 0.1667, 0.2185], ["Ga", 0.5, 0.5, 0.2185], ["Ga", 0.6667, 0.8333, 0.2185], ["Ga", 0.5, 0.0, 0.2185], ["Ga", 0.6667, 0.3333, 0.2185], ["Ga", 0.8333, 0.6667, 0.2185], ["Ga", 0.8333, 0.1667, 0.2185], ["N", 0.1667, 0.6667, 0.232], ["N", 0.3333, 1.0, 0.232], ["N", 0.1667, 0.1667, 0.232], ["N", 0.3333, 0.5, 0.232], ["N", 0.5, 0.8333, 0.232], ["N", 0.5, 0.3333, 0.232], ["N", 0.6667, 0.6667, 0.232], ["N", 0.8333, 1.0, 0.232], ["N", 0.6667, 0.1667, 0.232], ["N", 0.8333, 0.5, 0.232], ["N", 0.0, 0.8333, 0.232], ["N", 1.0, 0.3333, 0.232], ["H", 0.3333, 1.0, 0.2534], ["H", 0.1667, 0.1667, 0.2534], ["H", 0.3333, 0.5, 0.2534], ["H", 0.5, 0.8333, 0.2534], ["H", 0.6667, 0.6667, 0.2534], ["H", 0.6667, 0.1667, 0.2534], ["H", 0.8333, 0.5, 0.2534], ["H", 0.0, 0.8333, 0.2534], ["H", 1.0, 0.3333, 0.2534], ["O", 0.3255, 0.6682, 0.6314], ["Pr", 0.4407, 0.5373, 0.8047], ["Si", 0.7091, 0.9836, 0.8385], ["O", 0.0092, 0.5188, 0.631], ["O", 0.3811, 0.1274, 0.7513], ["O", 0.7713, 0.2014, 0.7277], ["O", 0.2682, 0.818, 0.7782], ["O", 0.3184, 0.3185, 0.8273], ["O", 0.0369, 0.4859, 0.9625], ["O", 0.8848, 0.1974, 0.7781], ["O", 0.0092, 0.0282, 0.6283], ["Si", 0.4081, 0.7633, 0.8553], ["O", 0.3618, 0.1966, 0.96], ["Si", 0.541, 0.5172, 0.6881], ["O", 0.0233, 0.5612, 0.857], ["O", 0.7935, 0.1535, 0.9618], ["O", 0.2828, 0.9837, 0.9046], ["O", 0.1137, 0.6435, 0.7403], ["O", 0.0111, 0.2599, 0.8386], ["Si", 0.942, 0.603, 0.881], ["Pr", 0.8071, 0.4624, 0.661], ["O", 0.5623, 0.3834, 0.6836], ["O", 0.31, 0.6357, 0.9642], ["O", 0.3118, 0.7411, 0.6872], ["Pr", 0.1521, 0.4336, 0.8748], ["Si", 0.5981, 0.4051, 0.886], ["O", 0.3917, 0.5091, 0.6823], ["Si", 0.2661, 0.1795, 0.7557], ["O", 0.7741, 0.4926, 0.8896], ["Si", 0.7593, 0.6231, 0.8069], ["O", 0.1742, 0.343, 0.9631], ["O", 0.3149, 0.0649, 0.8287], ["O", 0.9474, 0.7418, 0.8674], ["Si", 0.1723, 0.6477, 0.7729], ["O", 0.6477, 0.5277, 0.7825], ["O", 0.781, 0.0226, 0.6887], ["Pr", 0.5283, 0.8421, 0.6646], ["Si", 0.8359, 0.8621, 0.9486], ["O", 0.8652, 0.8734, 0.9157], ["O", 0.6745, 0.2405, 0.7776], ["O", 0.6172, 0.9943, 0.7613], ["O", 0.5841, 0.8487, 0.8563], ["O", 0.5288, 0.814, 0.7204], ["O", 0.3532, 0.3497, 0.7551], ["Pr", 0.3545, 0.9172, 0.7223], ["O", 0.9745, 0.9975, 0.9625], ["O", 0.1192, 0.099, 0.7382], ["O", 0.3637, 0.7743, 0.8869], ["O", 0.369, 0.8608, 0.8363], ["Si", 0.9913, 0.6181, 0.7166], ["O", 0.1651, 0.8745, 0.9604], ["Pr", 0.1498, 0.7819, 0.6614], ["O", 0.0773, 0.0629, 0.8344], ["Si", 0.1829, 0.4852, 0.9525], ["Si", 0.5108, 0.3364, 0.9504], ["O", 0.8138, 0.6634, 0.6278], ["O", 0.0148, 0.623, 0.911], ["O", 0.5035, 0.9921, 0.6317], ["Si", 0.747, 0.1632, 0.7609], ["O", 0.9012, 0.7722, 0.7984], ["O", 0.1935, 0.5066, 0.9195], ["Pr", 0.934, 0.0032, 0.7836], ["Si", 0.6283, 0.8554, 0.7481], ["Si", 0.7323, 0.1357, 0.6955], ["O", 0.6639, 0.6564, 0.8282], ["O", 0.5629, 0.2786, 0.8652], ["O", 0.818, 0.5323, 0.8224], ["O", 0.6463, 0.3296, 0.9628], ["O", 0.1984, 0.1243, 0.7878], ["O", 0.1831, 0.896, 0.6239], ["O", 0.9256, 0.3251, 0.8897], ["O", 0.5302, 0.3234, 0.9165], ["O", 0.6727, 0.8071, 0.6277], ["O", 0.0507, 0.5784, 0.7962], ["O", 0.026, 0.5504, 0.689], ["Pr", 0.8476, 0.3551, 0.9265], ["O", 0.6474, 0.054, 0.9156], ["Pr", 0.9678, 0.9812, 0.7013], ["O", 0.5711, 0.5563, 0.7212], ["O", 0.5548, 0.5212, 0.8819], ["Pr", 0.4854, 0.0564, 0.8801], ["Pr", 0.6129, 0.3896, 0.744], ["O", 0.8091, 0.7199, 0.9631], ["Si", 0.6588, 0.0159, 0.9475], ["O", 0.0985, 0.1775, 0.8845], ["Pr", 0.3718, 0.5695, 0.7318], ["Pr", 0.7325, 0.7424, 0.8753], ["Si", 0.1439, 0.1679, 0.6404], ["Pr", 0.0807, 0.7619, 0.8257], ["O", 0.6489, 0.3185, 0.6282], ["O", 0.2946, 0.1873, 0.6286], ["O", 0.7942, 0.9126, 0.7433], ["Si", 0.2412, 0.1557, 0.8216], ["O", 0.6952, 0.8833, 0.9573], ["O", 0.1447, 0.3084, 0.6273], ["O", 0.7367, 0.9397, 0.8087], ["O", 0.8418, 0.0099, 0.8594], ["O", 0.8331, 0.5137, 0.7257], ["Si", 0.6712, 0.6635, 0.6367], ["Pr", 0.8686, 0.3558, 0.8197], ["Pr", 0.4604, 0.0249, 0.7992], ["O", 0.5438, 0.7207, 0.7681], ["O", 0.0143, 0.7697, 0.7055], ["Pr", 0.4601, 0.1556, 0.6573], ["O", 0.6663, 0.6583, 0.6714], ["O", 0.1282, 0.1696, 0.674], ["Si", 0.0081, 0.1316, 0.856], ["O", 0.7932, 0.2628, 0.6738], ["O", 0.2827, 0.9901, 0.6863], ["O", 0.5301, 0.5267, 0.6268], ["O", 0.5087, 0.4729, 0.9616], ["O", 0.2587, 0.5659, 0.7732], ["Pr", 0.2411, 0.7707, 0.9284], ["O", 0.3493, 0.6086, 0.8433], ["Pr", 0.18, 0.4887, 0.66], ["O", 0.5103, 0.9687, 0.9628], ["O", 0.5596, 0.055, 0.6929], ["O", 0.6646, 0.1029, 0.8367], ["Pr", 0.1573, 0.0619, 0.9256]]}, "structure_after_r2scan": {"lattice_angstrom": [[9.567, 5.524, 0.0], [-9.567, 5.524, 0.0], [0.0, 0.0, 47.547]], "sites_fractional": [["Ga", 0.0031, 0.5046, 0.5929], ["Ga", 0.1694, 0.8377, 0.5897], ["Ga", 0.0004, 0.9968, 0.5899], ["Ga", 0.1662, 0.3295, 0.5892], ["Ga", 0.332, 0.666, 0.5935], ["Ga", 0.3284, 0.1643, 0.59], ["Ga", 0.4985, 0.4965, 0.5885], ["Ga", 0.6649, 0.8281, 0.5889], ["Ga", 0.4989, 0.995, 0.5935], ["Ga", 0.6642, 0.3305, 0.5911], ["Ga", 0.8347, 0.6638, 0.5886], ["Ga", 0.8328, 0.1661, 0.584], ["N", 0.1683, 0.6676, 0.5774], ["N", 0.3404, 0.0045, 0.5767], ["N", 0.1644, 0.1642, 0.5752], ["N", 0.3311, 0.4993, 0.5773], ["N", 0.4988, 0.8303, 0.5778], ["N", 0.4975, 0.3294, 0.5765], ["N", 0.6677, 0.6646, 0.5751], ["N", 0.832, 0.9976, 0.5768], ["N", 0.6642, 0.1622, 0.577], ["N", 0.834, 0.4962, 0.5772], ["N", 0.998, 0.8316, 0.576], ["N", 0.0005, 0.3351, 0.5774], ["Ga", 0.1673, 0.6669, 0.5364], ["Ga", 0.3349, 0.0011, 0.536], ["Ga", 0.167, 0.1665, 0.535], ["Ga", 0.3334, 0.5012, 0.536], ["Ga", 0.4986, 0.8329, 0.5365], ["Ga", 0.4994, 0.3324, 0.5357], ["Ga", 0.667, 0.6662, 0.5349], ["Ga", 0.8333, 0.9982, 0.535], ["Ga", 0.6638, 0.1655, 0.5355], ["Ga", 0.8338, 0.4993, 0.5361], ["Ga", 1.0, 0.833, 0.5354], ["Ga", 0.0016, 0.3358, 0.5353], ["N", 0.0, 0.5, 0.522], ["N", 0.1667, 0.8333, 0.522], ["N", 0.0, 0.0, 0.522], ["N", 0.1667, 0.3333, 0.522], ["N", 0.3333, 0.6667, 0.522], ["N", 0.3333, 0.1667, 0.522], ["N", 0.5, 0.5, 0.522], ["N", 0.6667, 0.8333, 0.522], ["N", 0.5, 0.0, 0.522], ["N", 0.6667, 0.3333, 0.522], ["N", 0.8333, 0.6667, 0.522], ["N", 0.8333, 0.1667, 0.522], ["Ga", 0.0, 0.5, 0.4809], ["Ga", 0.1667, 0.8333, 0.4809], ["Ga", 0.0, 0.0, 0.4809], ["Ga", 0.1667, 0.3333, 0.4809], ["Ga", 0.3333, 0.6667, 0.4809], ["Ga", 0.3333, 0.1667, 0.4809], ["Ga", 0.5, 0.5, 0.4809], ["Ga", 0.6667, 0.8333, 0.4809], ["Ga", 0.5, 0.0, 0.4809], ["Ga", 0.6667, 0.3333, 0.4809], ["Ga", 0.8333, 0.6667, 0.4809], ["Ga", 0.8333, 0.1667, 0.4809], ["N", 0.1667, 0.6667, 0.4674], ["N", 0.3333, 1.0, 0.4674], ["N", 0.1667, 0.1667, 0.4674], ["N", 0.3333, 0.5, 0.4674], ["N", 0.5, 0.8333, 0.4674], ["N", 0.5, 0.3333, 0.4674], ["N", 0.6667, 0.6667, 0.4674], ["N", 0.8333, 1.0, 0.4674], ["N", 0.6667, 0.1667, 0.4674], ["N", 0.8333, 0.5, 0.4674], ["N", 0.0, 0.8333, 0.4674], ["N", 1.0, 0.3333, 0.4674], ["Ga", 0.1667, 0.6667, 0.4262], ["Ga", 0.3333, 1.0, 0.4262], ["Ga", 0.1667, 0.1667, 0.4262], ["Ga", 0.3333, 0.5, 0.4262], ["Ga", 0.5, 0.8333, 0.4262], ["Ga", 0.5, 0.3333, 0.4262], ["Ga", 0.6667, 0.6667, 0.4262], ["Ga", 0.8333, 1.0, 0.4262], ["Ga", 0.6667, 0.1667, 0.4262], ["Ga", 0.8333, 0.5, 0.4262], ["Ga", 0.0, 0.8333, 0.4262], ["Ga", 1.0, 0.3333, 0.4262], ["N", 0.0, 0.5, 0.4128], ["N", 0.1667, 0.8333, 0.4128], ["N", 0.0, 0.0, 0.4128], ["N", 0.1667, 0.3333, 0.4128], ["N", 0.3333, 0.6667, 0.4128], ["N", 0.3333, 0.1667, 0.4128], ["N", 0.5, 0.5, 0.4128], ["N", 0.6667, 0.8333, 0.4128], ["N", 0.5, 0.0, 0.4128], ["N", 0.6667, 0.3333, 0.4128], ["N", 0.8333, 0.6667, 0.4128], ["N", 0.8333, 0.1667, 0.4128], ["Ga", 0.0, 0.5, 0.3716], ["Ga", 0.1667, 0.8333, 0.3716], ["Ga", 0.0, 0.0, 0.3716], ["Ga", 0.1667, 0.3333, 0.3716], ["Ga", 0.3333, 0.6667, 0.3716], ["Ga", 0.3333, 0.1667, 0.3716], ["Ga", 0.5, 0.5, 0.3716], ["Ga", 0.6667, 0.8333, 0.3716], ["Ga", 0.5, 0.0, 0.3716], ["Ga", 0.6667, 0.3333, 0.3716], ["Ga", 0.8333, 0.6667, 0.3716], ["Ga", 0.8333, 0.1667, 0.3716], ["N", 0.1667, 0.6667, 0.3582], ["N", 0.3333, 1.0, 0.3582], ["N", 0.1667, 0.1667, 0.3582], ["N", 0.3333, 0.5, 0.3582], ["N", 0.5, 0.8333, 0.3582], ["N", 0.5, 0.3333, 0.3582], ["N", 0.6667, 0.6667, 0.3582], ["N", 0.8333, 1.0, 0.3582], ["N", 0.6667, 0.1667, 0.3582], ["N", 0.8333, 0.5, 0.3582], ["N", 0.0, 0.8333, 0.3582], ["N", 1.0, 0.3333, 0.3582], ["H", 0.3333, 1.0, 0.3367], ["H", 0.1667, 0.1667, 0.3367], ["H", 0.3333, 0.5, 0.3367], ["H", 0.5, 0.8333, 0.3367], ["H", 0.6667, 0.6667, 0.3367], ["H", 0.6667, 0.1667, 0.3367], ["H", 0.8333, 0.5, 0.3367], ["H", 0.0, 0.8333, 0.3367], ["H", 1.0, 0.3333, 0.3367], ["Ga", 0.0051, 0.5022, 0.0002], ["Ga", 0.1653, 0.8402, 0.9972], ["Ga", 0.0005, 0.0014, 0.0011], ["Ga", 0.1681, 0.3317, 0.0014], ["Ga", 0.3327, 0.6667, 0.0022], ["Ga", 0.3374, 0.1689, 0.9989], ["Ga", 0.4991, 0.4986, 0.9992], ["Ga", 0.6665, 0.8358, 0.0007], ["Ga", 0.5002, 0.0, 0.0001], ["Ga", 0.6664, 0.3342, 0.0013], ["Ga", 0.8318, 0.6752, 0.9989], ["Ga", 0.832, 0.1687, 0.0002], ["N", 0.1665, 0.6728, 0.0133], ["N", 0.3354, 0.0024, 0.0126], ["N", 0.1694, 0.1658, 0.0131], ["N", 0.3349, 0.4997, 0.0143], ["N", 0.5008, 0.8331, 0.0138], ["N", 0.4999, 0.334, 0.0144], ["N", 0.6624, 0.6678, 0.0133], ["N", 0.8321, 0.0017, 0.0135], ["N", 0.6661, 0.1677, 0.0141], ["N", 0.8365, 0.5062, 0.0114], ["N", 0.9996, 0.8352, 0.0138], ["N", 0.9991, 0.332, 0.0139], ["Ga", 0.1663, 0.6683, 0.0543], ["Ga", 0.3333, 0.0002, 0.0539], ["Ga", 0.1677, 0.1665, 0.0545], ["Ga", 0.3343, 0.4999, 0.0548], ["Ga", 0.5004, 0.8334, 0.0549], ["Ga", 0.4994, 0.3332, 0.0548], ["Ga", 0.6657, 0.6664, 0.0544], ["Ga", 0.8332, 0.0003, 0.0547], ["Ga", 0.6663, 0.1666, 0.0547], ["Ga", 0.8341, 0.5016, 0.0538], ["Ga", 0.0005, 0.8331, 0.0543], ["Ga", 0.9996, 0.333, 0.0547], ["N", 0.0, 0.5, 0.0681], ["N", 0.1667, 0.8333, 0.0681], ["N", 0.0, 0.0, 0.0681], ["N", 0.1667, 0.3333, 0.0681], ["N", 0.3333, 0.6667, 0.0681], ["N", 0.3333, 0.1667, 0.0681], ["N", 0.5, 0.5, 0.0681], ["N", 0.6667, 0.8333, 0.0681], ["N", 0.5, 0.0, 0.0681], ["N", 0.6667, 0.3333, 0.0681], ["N", 0.8333, 0.6667, 0.0681], ["N", 0.8333, 0.1667, 0.0681], ["Ga", 0.0, 0.5, 0.1092], ["Ga", 0.1667, 0.8333, 0.1092], ["Ga", 0.0, 0.0, 0.1092], ["Ga", 0.1667, 0.3333, 0.1092], ["Ga", 0.3333, 0.6667, 0.1092], ["Ga", 0.3333, 0.1667, 0.1092], ["Ga", 0.5, 0.5, 0.1092], ["Ga", 0.6667, 0.8333, 0.1092], ["Ga", 0.5, 0.0, 0.1092], ["Ga", 0.6667, 0.3333, 0.1092], ["Ga", 0.8333, 0.6667, 0.1092], ["Ga", 0.8333, 0.1667, 0.1092], ["N", 0.1667, 0.6667, 0.1227], ["N", 0.3333, 1.0, 0.1227], ["N", 0.1667, 0.1667, 0.1227], ["N", 0.3333, 0.5, 0.1227], ["N", 0.5, 0.8333, 0.1227], ["N", 0.5, 0.3333, 0.1227], ["N", 0.6667, 0.6667, 0.1227], ["N", 0.8333, 1.0, 0.1227], ["N", 0.6667, 0.1667, 0.1227], ["N", 0.8333, 0.5, 0.1227], ["N", 0.0, 0.8333, 0.1227], ["N", 1.0, 0.3333, 0.1227], ["Ga", 0.1667, 0.6667, 0.1639], ["Ga", 0.3333, 1.0, 0.1639], ["Ga", 0.1667, 0.1667, 0.1639], ["Ga", 0.3333, 0.5, 0.1639], ["Ga", 0.5, 0.8333, 0.1639], ["Ga", 0.5, 0.3333, 0.1639], ["Ga", 0.6667, 0.6667, 0.1639], ["Ga", 0.8333, 1.0, 0.1639], ["Ga", 0.6667, 0.1667, 0.1639], ["Ga", 0.8333, 0.5, 0.1639], ["Ga", 0.0, 0.8333, 0.1639], ["Ga", 1.0, 0.3333, 0.1639], ["N", 0.0, 0.5, 0.1773], ["N", 0.1667, 0.8333, 0.1773], ["N", 0.0, 0.0, 0.1773], ["N", 0.1667, 0.3333, 0.1773], ["N", 0.3333, 0.6667, 0.1773], ["N", 0.3333, 0.1667, 0.1773], ["N", 0.5, 0.5, 0.1773], ["N", 0.6667, 0.8333, 0.1773], ["N", 0.5, 0.0, 0.1773], ["N", 0.6667, 0.3333, 0.1773], ["N", 0.8333, 0.6667, 0.1773], ["N", 0.8333, 0.1667, 0.1773], ["Ga", 0.0, 0.5, 0.2185], ["Ga", 0.1667, 0.8333, 0.2185], ["Ga", 0.0, 0.0, 0.2185], ["Ga", 0.1667, 0.3333, 0.2185], ["Ga", 0.3333, 0.6667, 0.2185], ["Ga", 0.3333, 0.1667, 0.2185], ["Ga", 0.5, 0.5, 0.2185], ["Ga", 0.6667, 0.8333, 0.2185], ["Ga", 0.5, 0.0, 0.2185], ["Ga", 0.6667, 0.3333, 0.2185], ["Ga", 0.8333, 0.6667, 0.2185], ["Ga", 0.8333, 0.1667, 0.2185], ["N", 0.1667, 0.6667, 0.232], ["N", 0.3333, 1.0, 0.232], ["N", 0.1667, 0.1667, 0.232], ["N", 0.3333, 0.5, 0.232], ["N", 0.5, 0.8333, 0.232], ["N", 0.5, 0.3333, 0.232], ["N", 0.6667, 0.6667, 0.232], ["N", 0.8333, 1.0, 0.232], ["N", 0.6667, 0.1667, 0.232], ["N", 0.8333, 0.5, 0.232], ["N", 0.0, 0.8333, 0.232], ["N", 1.0, 0.3333, 0.232], ["H", 0.3333, 1.0, 0.2534], ["H", 0.1667, 0.1667, 0.2534], ["H", 0.3333, 0.5, 0.2534], ["H", 0.5, 0.8333, 0.2534], ["H", 0.6667, 0.6667, 0.2534], ["H", 0.6667, 0.1667, 0.2534], ["H", 0.8333, 0.5, 0.2534], ["H", 0.0, 0.8333, 0.2534], ["H", 1.0, 0.3333, 0.2534], ["O", 0.3299, 0.6648, 0.6322], ["Pr", 0.4518, 0.5403, 0.8054], ["Si", 0.7201, 0.9843, 0.8378], ["O", 0.0145, 0.5137, 0.6314], ["O", 0.3926, 0.1175, 0.7532], ["O", 0.7893, 0.1911, 0.7273], ["O", 0.2879, 0.8151, 0.7773], ["O", 0.327, 0.3222, 0.8275], ["O", 0.0358, 0.4828, 0.9619], ["O", 0.8957, 0.1934, 0.7784], ["O", 0.012, 0.0271, 0.6275], ["Si", 0.4192, 0.7665, 0.8556], ["O", 0.3618, 0.1975, 0.9593], ["Si", 0.5448, 0.5035, 0.6882], ["O", 0.0348, 0.5608, 0.8572], ["O", 0.798, 0.1607, 0.9614], ["O", 0.2856, 0.9791, 0.9037], ["O", 0.121, 0.6519, 0.74], ["O", 0.021, 0.2628, 0.8386], ["Si", 0.9464, 0.5974, 0.8805], ["Pr", 0.8167, 0.4529, 0.6616], ["O", 0.5735, 0.3744, 0.6831], ["O", 0.3082, 0.6398, 0.9641], ["O", 0.3256, 0.7196, 0.6896], ["Pr", 0.1581, 0.4355, 0.8743], ["Si", 0.6034, 0.4067, 0.8858], ["O", 0.3899, 0.4837, 0.6832], ["Si", 0.2763, 0.1706, 0.7554], ["O", 0.7796, 0.4829, 0.889], ["Si", 0.7692, 0.6205, 0.807], ["O", 0.1794, 0.3475, 0.9629], ["O", 0.3257, 0.0685, 0.8275], ["O", 0.951, 0.7358, 0.8668], ["Si", 0.1842, 0.6454, 0.7718], ["O", 0.6536, 0.5226, 0.7834], ["O", 0.7877, 0.009, 0.6874], ["Pr", 0.5429, 0.8414, 0.6655], ["Si", 0.8438, 0.8694, 0.9479], ["O", 0.8823, 0.8809, 0.9154], ["O", 0.6878, 0.2393, 0.7765], ["O", 0.6253, 0.9902, 0.7612], ["O", 0.5953, 0.8483, 0.8554], ["O", 0.5448, 0.8132, 0.7204], ["O", 0.364, 0.3397, 0.752], ["Pr", 0.3804, 0.9113, 0.7243], ["O", 0.9824, 0.0031, 0.9624], ["O", 0.1284, 0.08, 0.7387], ["O", 0.3797, 0.7791, 0.8875], ["O", 0.3808, 0.8675, 0.8374], ["Si", 0.9947, 0.6108, 0.7163], ["O", 0.168, 0.8728, 0.9599], ["Pr", 0.1683, 0.7744, 0.664], ["O", 0.0864, 0.066, 0.8339], ["Si", 0.1847, 0.4876, 0.9519], ["Si", 0.5129, 0.3368, 0.95], ["O", 0.8105, 0.6514, 0.628], ["O", 0.0167, 0.6206, 0.9111], ["O", 0.5064, 0.9864, 0.6321], ["Si", 0.7591, 0.1583, 0.7605], ["O", 0.9107, 0.7703, 0.7978], ["O", 0.2019, 0.5131, 0.9192], ["Pr", 0.9501, 0.001, 0.7836], ["Si", 0.6408, 0.8519, 0.7488], ["Si", 0.7493, 0.1297, 0.6948], ["O", 0.6751, 0.655, 0.8284], ["O", 0.5588, 0.2801, 0.8646], ["O", 0.8339, 0.5336, 0.8218], ["O", 0.647, 0.3285, 0.9627], ["O", 0.2077, 0.1316, 0.7876], ["O", 0.1804, 0.882, 0.6256], ["O", 0.9346, 0.3253, 0.8898], ["O", 0.5359, 0.3258, 0.9164], ["O", 0.6723, 0.7988, 0.6277], ["O", 0.0642, 0.5746, 0.7954], ["O", 0.0372, 0.5454, 0.6892], ["Pr", 0.8494, 0.358, 0.9264], ["O", 0.6521, 0.0664, 0.9151], ["Pr", 0.9748, 0.9673, 0.7022], ["O", 0.5829, 0.5501, 0.7207], ["O", 0.5688, 0.5295, 0.883], ["Pr", 0.4875, 0.0574, 0.8786], ["Pr", 0.6175, 0.3844, 0.7453], ["O", 0.8117, 0.7266, 0.9631], ["Si", 0.6642, 0.0233, 0.9466], ["O", 0.1092, 0.1796, 0.8843], ["Pr", 0.3872, 0.5685, 0.7307], ["Pr", 0.745, 0.7479, 0.8746], ["Si", 0.1484, 0.1607, 0.6409], ["Pr", 0.0834, 0.751, 0.8251], ["O", 0.6537, 0.3108, 0.6286], ["O", 0.2987, 0.177, 0.629], ["O", 0.8064, 0.9102, 0.7438], ["Si", 0.2516, 0.1597, 0.8214], ["O", 0.7036, 0.8923, 0.9555], ["O", 0.1546, 0.3057, 0.6283], ["O", 0.7517, 0.9389, 0.8086], ["O", 0.8516, 0.0128, 0.8594], ["O", 0.8387, 0.5002, 0.7254], ["Si", 0.669, 0.6537, 0.6367], ["Pr", 0.88, 0.3494, 0.8173], ["Pr", 0.4694, 0.0247, 0.7988], ["O", 0.5537, 0.7154, 0.7679], ["O", 0.0059, 0.7545, 0.7027], ["Pr", 0.4631, 0.1465, 0.6581], ["O", 0.66, 0.6493, 0.6711], ["O", 0.1334, 0.1556, 0.6743], ["Si", 0.0178, 0.1342, 0.8558], ["O", 0.8178, 0.2583, 0.6735], ["O", 0.2968, 0.9763, 0.6882], ["O", 0.5281, 0.5183, 0.6264], ["O", 0.5115, 0.4737, 0.9613], ["O", 0.2665, 0.5595, 0.7709], ["Pr", 0.2438, 0.7682, 0.9269], ["O", 0.3556, 0.6119, 0.8429], ["Pr", 0.1887, 0.4828, 0.6613], ["O", 0.5162, 0.9718, 0.9625], ["O", 0.5759, 0.0541, 0.6923], ["O", 0.6746, 0.1031, 0.8351], ["Pr", 0.1581, 0.0587, 0.9245]]}, "definitions": "The barrier for holes is the channel's valence edge less the insulator's, and that for electrons is the insulator's conduction edge less the channel's. By our own rule, the glass's valence edge passes over one filled level for every 20 anions, which in oxides usually puts it 0.2 to 0.7 eV under the highest, and with nitrogen can put it further. Its conduction edge passes over up to as many empty levels that are spread over fewer than ten atoms.", "run_times": ["r²SCAN and HSE06 on the channel's crystal in our DFT code (4 atoms): 11 s on 16 vCPUs (Intel Xeon).", "melt, quench and vibrations of the glass with PET-MAD, 6 runs (99 atoms): 2,233 to 3,428 s each on 4 vCPUs (AMD EPYC).", "r²SCAN relaxation of the glass in our DFT code, 6 runs (99 atoms): 174 to 683 s each on 16 vCPUs (AMD EPYC, Intel Xeon).", "levels of the glass in our DFT code, once with HSE06 and twice with dielectric-dependent PBE0, 6 runs (99 atoms): 172 to 386 s each on 16 vCPUs (AMD EPYC, Intel Xeon).", "melt and quench of the insulator on the channel with PET-MAD, 10 runs (287 atoms): 838 to 1,955 s each on 16 vCPUs (AMD EPYC, Intel Xeon).", "r²SCAN relaxation of the stack in our DFT code, 10 runs (377 atoms): 480 to 1,326 s each on 16 vCPUs (AMD EPYC, Intel Xeon)."]}